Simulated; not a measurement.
{"fragment": "SiBr3CH3", "formula": "SiCH3Br3", "face": "C49-TiSi₂(021)", "about": "Part of a network of reactions for the thermal atomic layer deposition of TiSi2 on itself. The slab was cut from the crystal at rev-vdW-DF2's lattice (a = 3.537, b = 13.585, c = 3.572 Å), and is 8.6 Å thick, with its lowest 56% of atoms held and Si outermost. In rev-vdW-DF2 it had the lowest surface energy, by only 0.1%, of 34 endings of 9 low-index faces that aren't polar, each in its smallest cell, at chemical potentials midway between those of the film's equilibria with its two neighbouring solids. In rev-vdW-DF2's tests of this slab with Cl, CO and an adatom, a finer k-mesh than the energies' moved an energy of adsorption by up to 0.010 eV (0.7%), a wider cell (where the site was the same) by 0.01 eV (0.8%), and more held layers by 0.04 eV (3.3%), where the percentages are of those energies' mean size. By rev-vdW-DF2's static energies this ending would take up more Si even at the film's Si-poor limit, so a lone fragment here binds to a face that would probably be partly covered. The solid TiSi2 of a cycle's reactions is the usual form, against which this one's static energy is -0.015 eV an atom in rev-vdW-DF2. The film is taken to be this form of the crystal, though it may grow in another, or be amorphous.", "method": "Plane-wave PAW DFT. rev-vdW-DF2 made the structures and vibrations, from starts that learned potentials proposed, and r²SCAN+rVV10, optB88-vdW and RPBE are single points on those structures. optB88-vdW is close kin to rev-vdW-DF2, so their agreement shows little, and RPBE has no dispersion, so it binds large fragments too weakly. A star marks what is adsorbed. Each fragment is alone in its cell on a clean face, where a film that grows is crowded and rough. Energies are electronic, with no zero-point energy unless they say so. The slab is Ti30Si60, with its lowest 50 atoms held, in a cell of 1.36 nm² by 27.5 Å, with a dipole correction. Its k-mesh is 2×2 shifted for structures and 3×3 for energies, which are extrapolated from a Gaussian smearing of 0.2 eV. Each energy had a search for lower electronic states. rev-vdW-DF2's also tested for a magnet, and the other methods have spin only where it found one. Free molecules and solids were relaxed in rev-vdW-DF2 too, in cells and meshes of their own, and each method has one cutoff for them and the slab. Atoms count as bonded within 1.22 times the sum of their covalent radii plus 0.1 Å, and hollows of different stacking aren't told apart. Wavenumbers are with the slab held still, so by the reduced mass the stretch of a bond to one of its atoms is too low, by up to about half where that atom is much the lighter.", "search": "The learned potential PET-MAD relaxed 112 starts, which were made by bringing the free molecule down onto the face, so a form that lies behind a barrier isn't among them. It then tried 96 changes to the lowest. Another learned potential relaxed 144 more starts. DFT relaxed 5 of the proposed structures.", "known_errors": ["Against 9 binding energies of H, O and small molecules on Ru, Rh and Ir, derived from measurements, the mean absolute error was 0.33 eV (29% of the mean size) in rev-vdW-DF2, 0.49 (43%) in r²SCAN+rVV10, 0.33 (29%) in optB88-vdW and 0.29 (25%) in RPBE. In rev-vdW-DF2, all of them were too strong. RPBE's error is mostly that of NH₃ and two alkanes, which it binds too weakly or not at all. In rev-vdW-DF2, 7 differences between them of over 0.2 eV (0.61 on average) were 25% off, and 100% had the right sign. So rev-vdW-DF2 missed our pass mark (0.2 eV and 25%, with differences under 50% off and 85% right in sign). Trends between faces are barely tested. No measured case had a halogen, a precursor or a large ligand, or was on Mo or a compound.", "A random 75 early fragments were searched again, about three times as hard and from another seed. In rev-vdW-DF2 that found a state over 0.1 eV lower (3% of a mean formation energy) in 6 of them, by at most 0.8 eV. The larger ones among them had had about 50 to 65 starts on PET-MAD, where later ones have 112."], "adsorption_energy_eV": {"reaction": "SiBr3CH3(g) → SiBr3CH3*", "rev-vdW-DF2": -0.45, "r²SCAN+rVV10": -0.46, "optB88-vdW": -0.57, "RPBE": 0.2, "range": "0.77 eV, 183% of their mean size (0.12 eV without RPBE)", "signs": "differ, but only by RPBE's"}, "formation_energy_eV": {"reaction": "CH4(g) + SiH4(g) + 3 HBr(g) → SiBr3CH3* + 4 H2(g)", "rev-vdW-DF2": -2.7, "r²SCAN+rVV10": -2.81, "optB88-vdW": -2.89, "RPBE": -1.66, "range": "1.23 eV, 49% of their mean size (0.19 eV without RPBE)", "signs": "agree"}, "desorption": {"about": "Whole, by detailed balance with an ideal gas, assuming that every collision sticks with no barrier, on 15 sites a nm². It may react sooner. The adsorbate's atoms vibrate harmonically on a rigid slab, with imaginary modes and those under 50 cm⁻¹ raised to that, which understates the entropy of what is loosely bound.", "°C": [200, 300, 400], "rev-vdW-DF2_zero_point_change_on_adsorbing_eV": 0.01, "free_energy_of_adsorption_at_10_Pa_eV": {"rev-vdW-DF2": [0.85, 1.1, 1.36], "r²SCAN+rVV10": [0.84, 1.1, 1.35], "optB88-vdW": [0.73, 0.99, 1.24]}, "log10_rate_constant_per_s": {"rev-vdW-DF2": [12.7, 13.3, 13.8], "r²SCAN+rVV10": [12.6, 13.3, 13.7], "optB88-vdW": [11.5, 12.3, 12.9], "range": [1.2, 1.0, 0.9]}, "unbound_at_this_structure_or_too_weakly_bound_for_a_rate_in": ["RPBE"]}, "in_rev-vdW-DF2": {"bonded": "no bond to the slab", "bonds_to_the_slab_Å": "none, and the nearest contact is 3.18 Å", "own_bonds_Å": {"C1–H2": 1.1, "C1–H3": 1.1, "C1–H4": 1.1, "C1–Si5": 1.85, "Si5–Br6": 2.23, "Si5–Br7": 2.24, "Si5–Br8": 2.22}, "bader_charge_e": -0.03, "bader_charges_e": {"C1": -0.75, "H2": 0.04, "H3": 0.04, "H4": 0.04, "Si5": 2.56, "Br6": -0.66, "Br7": -0.66, "Br8": -0.65}, "work_function_eV": {"clean": 4.95, "with_it": 4.95}, "largest_move_of_a_slab_atom_Å": 0.02, "wavenumbers_cm-1": "3 8 14 20 25 31 97 98 147 164 171 179 299 426 445 718 787 790 1236 1387 1392 2940 3021 3035", "structure_Å": "C1 0.00 0.00 3.36; H2 0.14 1.02 3.76; H3 0.80 -0.65 3.75; H4 0.06 0.03 2.27; Si5 -1.65 -0.65 3.89; Br6 -3.30 0.65 3.13; Br7 -1.96 -2.71 3.08; Br8 -1.79 -0.75 6.11"}, "run_times": ["a search for a fragment's poses with the learned potential PET-MAD (98 atoms): 704 s on 16 vCPUs (AMD EPYC).", "relaxations with a learned potential, and not DFT (98 atoms): 21 s on one shared H100.", "rev-vdW-DF2 relaxation of a slab, 6 runs (90 to 98 atoms): 52 to 561 s each on 16 vCPUs (Intel Xeon).", "rev-vdW-DF2 single point on a slab, with a search for lower electronic states, 3 runs (90 to 98 atoms): 22 to 695 s each on 16 vCPUs (AMD EPYC, Intel Xeon).", "r²SCAN+rVV10 single point on a slab, with a search for lower electronic states, 2 runs (90 to 98 atoms): 124 to 280 s each on 16 vCPUs (AMD EPYC, Intel Xeon).", "optB88-vdW single point on a slab, with a search for lower electronic states, 2 runs (90 to 98 atoms): 68 to 136 s each on 16 vCPUs (Intel Xeon).", "RPBE single point on a slab, with a search for lower electronic states, 2 runs (90 to 98 atoms): 38 to 52 s each on 16 vCPUs (AMD EPYC).", "rev-vdW-DF2 force constants of an adsorbate by finite differences in the DFT code, 2 runs (98 atoms): 467 to 791 s each on 16 vCPUs (AMD EPYC, Intel Xeon)."]}